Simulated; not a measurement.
{"formula": "Ti3Fe2Al3", "space_group": "P-62m", "property": "magnetic ordering temperature, exchange couplings and magnons", "method": {"name": "r²SCAN linear response, with a classical Monte Carlo", "program": "The DFT code and UppASD 6.0.2"}, "notes": ["The spins are turned slightly, with all the electrons free to relax, and the energy is mapped on E = −Σ J e·e over pairs of unit vectors, so a positive J favours parallel spins.", "The Curie–Weiss temperature is much rougher than an ordering temperature, and can have the wrong sign where couplings compete.", "A coupling's neighbours are the number of such pairs that an atom of its first site has, on average.", "The remaining notes are on the crystal's structure and ground state.", "r²SCAN puts the magnetic metals Cr, Fe and Co too low in energy beside many of their compounds, so one that has been made can seem unstable, most of all where that element is among its competing phases.", "r²SCAN can give a metal moments that are too large, or that the real one lacks, and can choose the wrong order."], "caution": "Some of these results are doubtful; see the notes after them.", "values": {"curie_temperature_K": 410, "mean_field_temperature_K": 601, "curie_weiss_temperature_K": 601, "model_keeps_the_order": true, "magnon_bandwidth_meV": 301, "mean_spins_by_hirshfeld_partitioning_μB": {"Fe": 1.75}, "chief_couplings": [{"pair": "Fe–Fe", "distance_Å": 3.05, "neighbours": 2, "J_meV": 11.5}, {"pair": "Fe–Fe", "distance_Å": 3.9, "neighbours": 3, "J_meV": 10.9}, {"pair": "Fe–Fe", "distance_Å": 4.94, "neighbours": 6, "J_meV": 15.8}, {"pair": "Fe–Fe", "distance_Å": 6.09, "neighbours": 2, "J_meV": 23.6}, {"pair": "Fe–Fe", "distance_Å": 7.23, "neighbours": 6, "J_meV": -2.4}, {"pair": "Fe–Fe", "distance_Å": 7.4, "neighbours": 12, "J_meV": -1.8}, {"pair": "Fe–Fe", "distance_Å": 12.18, "neighbours": 2, "J_meV": 2.1}]}, "structure": {"cell": {"a": 6.747, "c": 3.046}, "sites": [["Ti", "3f", 0.4219, 0, 0], ["Fe", "2d", "1/3", "2/3", 0.5], ["Al", "3g", 0.7661, 0, 0.5]], "relaxed_in": "r²SCAN", "starting_structure": "a calculated one from the Alexandria database"}, "ground_state": {"method": "r²SCAN", "program": "dft", "energy_above_hull_meV_per_atom": 94, "magnetic_order": "ferrimagnetic", "kind_of_order_is_decided_in_this_method": false}, "notes_on_the_results": {"notes": ["In this calculation it is a metal. The moment on Ti (0.60 μB) counts as induced, and not as a spin. Induced moments are by Hirshfeld's partitioning. The spins of Fe are given the atoms' own moments, by Hirshfeld's partitioning, since the DFT code's figure for the moment that turns with each is much smaller, or of the other sign. The magnons depend on that choice, and are rough.", "All of one atom's couplings add up to: Fe +155 meV. The model fades them out between 12 and 24 Å, and each sum is of the faded ones, though the chief couplings are given whole.", "In the model this order is stable against every small turn, so no spiral, canting or other order lies lower.", "Couplings that oppose this order cancel 30% of those that favour it. The Monte Carlo's figure is sensitive to errors in that share.", "The magnons are from linear spin-wave theory without anisotropy, and the stiffness D of ħω = Dq² is 711 meV Å², the geometric mean of three principal values that run from 380 to 2500. That is an exchange stiffness A of 4.1 pJ/m. The stiffness is for the crystal's own net moment, which is 0.49 times the sum of the model's spins. With the two so far apart, neither stiffness is given as a value. The higher magnons would be broadened by the electrons' spin flips.", "The response is on a k-mesh of 1,024 points, with a smearing of 0.1 eV.", "A metal's distant couplings converge slowly. In our test on 142 metals of up to 16 atoms, by the force theorem, a k-mesh 1.5 times as fine, with the couplings faded out by 36 Å, changed the mean-field temperature by a median 1%. It changed those stiffnesses and magnon speeds that we would give as values by a median 3%, and one in ten by over 14%, and it reversed the order's stability against small turns in 9 of the metals.", "The remaining notes are on the crystal's structure and ground state.", "The magnetic order is undecided, since the lowest states are too close to rank with confidence."]}, "run_times": {"this_property": ["r²SCAN single point (8 atoms, 144 k-points, spin-polarised, light settings): 19 s on 4 vCPUs (Intel Xeon).", "r²SCAN single point with exchange couplings (8 atoms, 1,024 k-points, spin-polarised): 18 min on 8 vCPUs (Intel Xeon).", "UppASD, classical Heisenberg Monte Carlo temperature scan with the model's ground state and spin waves (2 spins and 962 couplings per cell, supercells of some thousands of spins): 7.8 min on 2 vCPUs (Intel Xeon).", "Together these used 2.7 vCPU-hours."]}}